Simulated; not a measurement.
{"formula": "Ag2CdSnS4", "space_group": "I-42m", "property": "point defect", "of": {"defect": "Dy on Cd's site"}, "method": {"name": "HSE06 supercell at one k-point, with the atoms held where r²SCAN+rVV10 left them after a search in PBEsol, and corrected for its size, with the 4f electrons of Dy held in the core, as many as Dy³⁺ has", "program": "VASP 6.6.1, with our DFT code for the band gap and the permittivities, and pydefect 0.10.1 for the correction", "known_error": "This sort of defect wasn't checked systematically, but donors' levels deeper than 0.1 eV were 0.3 eV from measured ones on average, and anion vacancies' 0.5 eV; any level at which the 4f shell of Dy gains or loses an electron is missing, and so is any charge that needs one."}, "notes": ["Charges from +1 to −1 were calculated, in a supercell of 48 atoms whose images lie 10.8 Å apart. There, at one mean-value k-point, away from Γ, VASP relaxed ten defect structures with PBEsol, and then, with r²SCAN+rVV10, the best at each charge that the defect held. A relaxation stops, often at its first step in the second functional, once it is predicted to gain under 4 meV more in the first or 8 meV in the second, and that gain is counted. One that runs out of steps may have up to 50 meV left. The size correction (after Kumagai and Oba) uses a static permittivity of 9.0 to 10.2 by axis.", "Only the nearest neighbours are listed, so longer bonds may be left out.", "A shallow level's depth isn't the hybrid's own, since the model takes its mass and permittivity from the study in r²SCAN.", "The remaining notes are on the crystal's structure and ground state.", "r²SCAN+rVV10 puts Cu's and Ag's filled d levels too high, so such a compound's gap is typically 0.6 to 1.1 eV too narrow, and can close."], "caution": "The crystal's structure or ground state is in some doubt; see the notes after the results.", "structure": {"cell": {"a": 5.705, "c": 11.887}, "sites": [["Ag", "4d", 0, 0.5, 0.25], ["Cd", "2a", 0, 0, 0], ["Sn", "2b", 0, 0, 0.5], ["S", "8i", 0.24, 0.24, 0.3784]], "relaxed_in": "r²SCAN+rVV10", "starting_structure": "a calculated one from the Alexandria database"}, "values": {"host_band_gap_eV": 1.31, "stable_charges": [1, 0], "transition_levels": [{"charges": "+1/0", "above_valence_band_eV": 1.29, "below_conduction_band_eV": 0.02, "kind": "shallow donor"}]}, "ground_state": {"method": "r²SCAN+rVV10", "program": "our DFT code", "energy_above_hull_meV_per_atom": 13, "magnetic_order": "none"}, "notes_on_the_results": {"notes": ["VASP then ran HSE06 on two of the defect's structures and on the perfect cell, with the atoms held. Those are the states that were stable in r²SCAN or might become so, and the hybrid hasn't tested any other charge. The valence-band top is the perfect cell's highest level, moved by r²SCAN's step from its k-point to the true top, and the gap of 1.3 eV is HSE06's by our DFT code. These values leave out spin–orbit coupling, which narrows the ground state's gap by 0.03 eV.", "As the Fermi level rises through the gap, the defect's charge goes from +1 to 0. (+1/0) is shallow: no deeper state of its electron was found, and a hydrogen-like model with a calculated band mass of 0.15 free-electron masses binds it by roughly 0.021 eV. No negative state was found to be stable in the gap.", "Counting from the valence-band top, the study from r²SCAN+rVV10's energies, in the same gap, has (+1/0) shallow, about 0.021 eV from the conduction-band bottom by a hydrogen-like model.", "At a charge of +1, it has 4 S at 2.62 Å, where Cd had 4 S at 2.55 Å.", "The 4f electrons of Dy are held in the core, so any band edge, level or trapping that they would bring is left out. At a charge of −1 the extra electrons spread widely from each of the search's usual starting structures that settled in PBEsol, whose conduction band lies too low. So four distorted starting structures were relaxed again at a k-point where that band lies 0.22 eV higher. The lowest structure that kept those electrons localised was relaxed in r²SCAN+rVV10 at the usual k-point, and kept them there too.", "The remaining notes are on the crystal's structure and ground state.", "Another structure of this formula, one from OQMD in space group Pc, lies 7 meV per atom below the crystal."]}, "run_times": {"this_property": ["Our DFT code, r²SCAN single point, 2 runs (8 atoms): 8 s (75 k-points) and 12 s (200 k-points) on 4 vCPUs (AMD EPYC).", "Our DFT code, r²SCAN single point with band energies, 3 runs (8 atoms): from 11 s (5×5×5 k-mesh, bands at 4 k-points) to 25 s (147 k-points, bands at 70 k-points) on 4 vCPUs (AMD EPYC), summing to 48 s.", "Our DFT code, HSE06 single point with band energies (8 atoms, 75 k-points, bands at 1 k-point): 40 s on 16 vCPUs (AMD EPYC).", "Our DFT code, r²SCAN DFPT Γ-point phonons, permittivity and Born charges with their ground state (8 atoms, 200 k-points, 600-point k-mesh for the density and further k-points of its own for the field's response): 59 s on 16 vCPUs (AMD EPYC).", "pydefect, finite-size charge corrections, 14 runs: 2 to 4 s each on 4 vCPUs (AMD EPYC), summing to 45 s.", "Its runs, timed or not, include those on the perfect crystal, and the semilocal search for the defect's structures."]}}